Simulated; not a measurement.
{"formula": "KH4C2PO6", "space_group": "P2_1", "property": "a calculation that gave no result", "of": {"calculation": "a switching path"}, "method": {"name": "a switching path, for the crystal as relaxed in r²SCAN", "program": "The DFT code for the ground state"}, "notes": ["The remaining notes are on the crystal's structure and ground state.", "The gap in r²SCAN is typically 20 to 30% too narrow, by our tests."], "structure": {"cell": {"a": 7.89, "b": 4.591, "c": 8.589, "beta": 100.09}, "sites": [["K", "2a", 0.2136, 0, 0.0305], ["H", "2a", 0.0492, 0.3714, 0.7137], ["H", "2a", 0.2142, 0.2611, 0.4991], ["H", "2a", 0.3813, 0.3989, 0.4077], ["H", "2a", 0.4781, 0.1029, 0.792], ["C", "2a", 0.1343, 0.5863, 0.33], ["C", "2a", 0.2691, 0.4602, 0.4583], ["P", "2a", 0.3692, 0.5536, 0.7617], ["O", "2a", 0.0579, 0.8196, 0.3699], ["O", "2a", 0.1012, 0.4705, 0.199], ["O", "2a", 0.2129, 0.4367, 0.8205], ["O", "2a", 0.318, 0.6643, 0.583], ["O", "2a", 0.4549, 0.8095, 0.8524], ["O", "2a", 0.4941, 0.8078, 0.2454]], "relaxed_in": "r²SCAN", "starting_structure": "a measured one from the Crystallography Open Database"}, "ground_state": {"method": "r²SCAN", "program": "dft", "energy_above_hull_meV_per_atom": 101, "magnetic_order": "none"}, "notes_on_the_results": {"notes": ["The polarisation would be the change from a reference, a non-polar structure halfway to the reversed crystal, and each near one that DFT was given couldn't be relaxed, or changed too far as it relaxed. The search went on to far references, which take a large shear, or a shift of over 1.2 Å for some atom or 0.56 Å as a root mean square, but any that DFT was given couldn't be relaxed, or changed too far as it relaxed. Of six far references that were found, DFT was given only the nearest two."]}, "run_times": {"this_calculation": ["r²SCAN relaxation, 9 runs (28 atoms): from 8 s (32 k-points, 2 steps) to 1.7 min (128 k-points, 27 steps) on 16 vCPUs (AMD EPYC), summing to 5.0 min.", "The learned potential PET-OMat, screening of polarisation-switching paths (28 atoms, 6 paths): 1.9 min on 4 vCPUs (AMD EPYC).", "r²SCAN relaxation, unconverged (28 atoms, 36 k-points, 30 steps): 53 s on 16 vCPUs (AMD EPYC).", "r²SCAN single point (28 atoms, 120 k-points): 14 s on 16 vCPUs (AMD EPYC).", "Together these used 1.8 vCPU-hours."]}}